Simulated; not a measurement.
{"formula": "AgPdPtO4", "space_group": "Imma", "property": "orbital make-up of the electronic states", "method": {"name": "r²SCAN, with Löwdin's projections of the states", "program": "our DFT code", "known_error": "In our tests on 61 crystals, our DFT code and VASP agreed within 0.05 eV on a centre and 1 point on a share nine times in ten, but another choice of orbitals often changes a share by 10 to 60% of itself, and typically moves a centre by 0.1 eV, or by 0.3 for an early metal's d and 0.7 for a metal's p."}, "notes": ["Our DFT code projects the states on free atoms' orbitals, made orthogonal by Löwdin's method, and our own script averages over energy, so counts and shares are approximate.", "A shell's centre is the mean energy of the middle 80% of its filled states, over all its element's atoms, and its marks are the means around their 10% and 90% points. Its count includes its share of the bonds, so a formally empty shell has one too.", "What a shell has below the lowest energy that is counted, as in the 2s bands of N, O and F, is left out, so its count can be short.", "Energies are from the valence-band top, and states are counted down to −12 eV. A shell may have gaps between its marks, so its centre is a mean and needn't be a level. Weight in a distant band can pull a mark far out, and the centre too.", "The shares of the highest filled and the lowest empty state are means over any states that are degenerate with them. Those within 0.3 eV can differ, since a flatter band nearby can outweigh that state.", "The rest of the states lies in shells that aren't named, such as most elements' outer s, or in no orbital, as between the atoms. Most metals' empty p shells aren't projected on, so their neighbours' counts and shares take in part of that weight.", "These states are calculated without spin–orbit coupling, which would split Pt 5d.", "The remaining notes are on the crystal's structure and ground state.", "r²SCAN can choose the wrong magnetic order, or give one to a crystal that really has none."], "caution": "The crystal's structure or ground state is in some doubt; see the notes after the results.", "structure": {"cell": {"a": 6.041, "b": 6.261, "c": 9.56}, "sites": [["Ag", "4e", 0, 0.25, 0.6456], ["Pd", "4c", 0.25, 0.25, 0.25], ["Pt", "4a", 0, 0, 0], ["O", "8h", 0, 0.0367, 0.2099], ["O", "8i", 0.2137, 0.25, 0.0065]], "relaxed_in": "r²SCAN", "starting_structure": "a calculated one from the Alexandria database"}, "values": {"filled_shells": {"Ag 4d": {"electrons_per_atom": 9.8, "centre_eV": -2.17, "lower_mark_eV": -4.2, "upper_mark_eV": -0.8}, "Pd 4d": {"electrons_per_atom": 8.3, "centre_eV": -3.14, "lower_mark_eV": -6.5, "upper_mark_eV": -1.1}, "Pt 5d": {"electrons_per_atom": 7.6, "centre_eV": -4.05, "lower_mark_eV": -7.2, "upper_mark_eV": -1.1}, "O 2p": {"electrons_per_atom": 4.9, "centre_eV": -4.48, "lower_mark_eV": -7.1, "upper_mark_eV": -1.0}}, "shares_within_0.3_eV_of_the_valence_band_top_percent": {"O 2p": 49, "Pd 4d": 27, "Ag 4d": 13, "Pt 5d": 7, "the rest": 4}, "shares_within_0.3_eV_of_the_conduction_band_bottom_percent": {"Pd 4d": 46, "O 2p": 33, "Pt 5d": 6, "Ag 4d": 3, "the rest": 12}, "shares_of_the_highest_filled_state_percent": {"O 2p": 52, "Pd 4d": 24, "Ag 4d": 13, "Pt 5d": 9, "the rest": 2}, "shares_of_the_lowest_empty_state_percent": {"Pd 4d": 46, "O 2p": 27, "Pt 5d": 8, "Ag 4d": 2, "the rest": 17}}, "ground_state": {"method": "r²SCAN", "program": "our DFT code", "energy_above_hull_meV_per_atom": 70, "magnetic_order": "antiferromagnetic"}, "notes_on_the_results": {"notes": ["The remaining notes are on the crystal's structure and ground state.", "Without a U, the gap in r²SCAN of a compound with moments on an open d shell can be several times too narrow."]}, "run_times": {"this_property": ["Our DFT code, r²SCAN single point with density of states (28 atoms, 75 k-points, 486-point k-mesh for the density of states, spin-polarised): 2.8 min on 16 vCPUs (Intel Xeon)."]}}